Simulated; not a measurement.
{"formula": "YAl3(BO3)4", "space_group": "R32", "property": "the elastic constants, and the bulk, shear and Young's moduli", "method": {"name": "small strains, starting from the crystal as relaxed in vdW-DF-cx", "program": "VASP 6.6.1", "run_in": "vdW-DF-cx", "as_run": ["These runs relaxed the crystal again, and strained it, with the PAW file Y_sv.", "VASP strained the relaxed crystal, in vdW-DF-cx."], "by_quantity": ["bulk modulus: vdW-DF-cx, Hill's mean"], "in_general": "The cell is strained slightly along each independent direction, its atoms are relaxed, and the elastic constants are read from the stresses, in the ground state's own method and magnetic order. The moduli are Hill's means for a dense polycrystal at 0 K. They say how a perfect crystal gives at first, and nothing of when it yields or breaks. Our DFT code, VASP or ABINIT gives the forces and stresses, and our own scripts fit the constants to them. Outside our DFT code they also relax the atoms, and they correct VASP's stress for its cutoff."}, "notes": ["VASP strained the relaxed crystal, in vdW-DF-cx."], "values": {"bulk_modulus_in_GPa": 195, "shear_modulus_in_GPa": 84, "Young's_modulus_in_GPa": 221}, "structure": {"cell": {"a": 9.328, "c": 7.218}, "sites": [["Y", "3a", 0, 0, 0], ["Al", "9d", 0.4445, 0, 0], ["B", "3b", 0, 0, 0.5], ["B", "9e", 0.5567, 0, 0.5], ["O", "9e", 0.1489, 0, 0.5], ["O", "9e", 0.4082, 0, 0.5], ["O", "18f", 0.033, 0.8167, 0.1873]], "relaxed_in": "vdW-DF-cx", "starting_structure": "a calculated one from the Materials Project"}, "notes_on_the_results": {"notes": ["Elastic constants in GPa (atoms relaxed under strains of about 1%, x along a and y in the plane of a and b): C₁₁ = 394, C₁₂ = 202, C₁₃ = 96.1, C₃₃ = 258, C₄₄ = 70.2, C₁₄ = 26.7.", "A polycrystal, by Hill's mean: bulk modulus 195 GPa, shear modulus 84.3 GPa, Young's modulus 221 GPa, Poisson's ratio 0.31.", "These runs relaxed the crystal again, and strained it, with the PAW file Y_sv. The structure given here is from a relaxation with Y_sv_GW, and its volume is within 0.1% of theirs."]}, "run_times": {"this_calculation": ["VASP, vdW-DF-cx single point for the elastic constants, 2 runs (20 atoms): 37 s (3×3×3 k-mesh, spin-polarised, light settings) and 53 s (5×5×5 k-mesh) on 32 vCPUs (AMD EPYC).", "VASP, vdW-DF-cx relaxation for the elastic constants (20 atoms, 3×3×3 k-mesh, 3 steps): 68 s on 32 vCPUs (AMD EPYC).", "The learned potential PET-OMat, finite-difference Hessian to precondition DFT's relaxation for the elastic constants, 5 runs (20 atoms): 8 to 12 s each on 4 vCPUs (Intel Xeon), summing to 45 s.", "VASP, vdW-DF-cx relaxation in a fixed cell for the elastic constants, 5 runs (20 atoms, 100 k-points): from 66 s (2 steps) to 2.7 min (3 steps) on 32 vCPUs, summing to 11 min.", "Together these used 7.3 vCPU-hours."]}}